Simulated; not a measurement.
{"material": "amorphous Al₆₄B₃₀Ge₆ oxide", "family": "silicate glasses and oxynitrides", "design": {"base": "Al", "second": "Ge", "second_percent": 6, "third": "B", "third_percent": 30, "fourth": null, "fourth_percent": 0, "nitrogen": 0}, "nominal_atomic_percent": {"Al": 25.3, "B": 11.86, "Ge": 2.37, "O": 60.47}, "method": "One cell of this glass, which learned potentials quenched from the melt and DFT then relaxed. One cell's values scatter about the glass's. Springs kept the hot anions from pairing. So fast a quench leaves more disorder than a real glass has, and the composition may really crystallise or unmix. VASP then calculated the cells in r²SCAN+rVV10 at one k-point, without spin. A cell counts as relaxed if no force is over 0.15 eV/Å. A learned potential proposes how the ions follow a strain or a field, and directions in which it slides are pinned. That can leave one cell's modulus a fifth too high. The moduli are Voigt's averages, an upper bound. Neighbours are counted within 1.32 times the cation's usual distance to its three nearest anions, and their means are over the cations. The mean bond length averages each kind of bond's median. The formation energy is from the elements' crystals and molecules, whose runs had their own cutoff and k-meshes, with no correction. The electrons' responses are plain r²SCAN's. The spectrum is of independent electrons on a finer mesh, with the empty bands raised by HSE06's shift. Tauc's line is fitted where α is 30,000 to 200,000 per cm, and no gap is given where it ends well below the cells' lowest transitions. The index is at 633 nm, from ε∞ in a finite field, with that spectrum's dispersion.", "check_against_measurements": {"summary": "Against measurements on dense films and bulk glasses of oxides and oxynitrides, this method's mean error, and its root-mean-square error in a change, were: density 1% low and 5% (45 cases); Young's modulus 18% low and 21% (29 cases); index 1% high and 3% (34 cases); dielectric constant κ 3% low and 37% (76 cases); Tauc gap 13% low and 23% (31 cases, and 1 with no value). Over amorphous materials of all sorts, they were 1% high and 2% for 50 bond lengths, and 1% high and 13% for 53 coordination numbers. No formation energy or thermal conductivity was compared.", "properties": {"density": {"bar": "met", "least_change_taken_as_resolved": "12%"}, "Young's modulus": {"bar": "missed, with an error in a change of 21% (23% among films), against a bar of 11% and 64% for predicting no change", "least_change_taken_as_resolved": "26%"}, "refractive index": {"bar": "missed, with an error in a change of 4.1% among films, against a bar of 3.5% and 19% for predicting no change", "least_change_taken_as_resolved": "7%"}, "dielectric constant κ": {"bar": "missed, with an error in a change of 37% (45% among films), against a bar of 15% and 90% for predicting no change", "least_change_taken_as_resolved": "57%"}, "Tauc gap": {"bar": "missed, with an error in a change of 23%, against a bar of 9% and 39% for predicting no change", "least_change_taken_as_resolved": "26%"}, "mean bond length": {"bar": "missed, with an error in a change of 2.7% among films, against a bar of 2% and 22% for predicting no change", "least_change_taken_as_resolved": "4%"}, "mean coordination number": {"bar": "missed, with an error in a change of 13% (15% among films), against a bar of 10% and 69% for predicting no change", "least_change_taken_as_resolved": "17%"}}}, "atoms_in_the_cell": {"Al": 26, "B": 12, "Ge": 2, "O": 61}, "density_g_per_cm3": 2.73, "youngs_modulus_gpa": 95.185, "mean_coordination": 3.95, "mean_bond_length_angstrom": 1.702, "formation_energy_ev_per_atom": -2.902, "static_dielectric_constant": 5.933, "refractive_index": 1.597, "tauc_gap_ev": 5.266, "bulk_modulus_gpa": 67.571, "shear_modulus_gpa": 37.616, "electronic_dielectric_constant": 2.514, "hse06_gap_between_levels_at_gamma_ev": 5.204, "failures": [], "structure_from_the_learned_potential": {"cubic_cell_side_angstrom": 10.589, "positions_angstrom": {"Al": [[8.625, 1.582, 4.01], [9.098, 9.112, 3.872], [7.557, 7.726, 9.083], [4.917, 8.461, 3.496], [1.543, 1.886, 8.149], [4.864, 8.714, 8.28], [0.881, 6.842, 7.122], [5.03, 5.341, 0.551], [5.405, 5.662, 8.268], [5.01, 1.881, 7.058], [0.713, 4.807, 4.569], [2.662, 6.736, 9.514], [8.078, 2.369, 6.785], [1.603, 8.137, 4.275], [6.726, 10.375, 10.231], [2.491, 8.838, 0.232], [9.726, 6.677, 2.796], [1.414, 0.758, 0.07], [8.072, 4.666, 4.408], [3.806, 7.152, 5.936], [9.17, 1.775, 9.506], [7.545, 10.535, 7.689], [0.714, 1.828, 3.454], [3.287, 10.444, 2.755], [10.418, 10.58, 6.209], [6.468, 0.341, 2.711]], "B": [[7.971, 4.268, 9.012], [6.259, 7.778, 0.857], [7.22, 7.269, 4.385], [9.052, 5.95, 10.54], [3.875, 1.893, 9.709], [4.468, 4.454, 5.859], [9.852, 2.077, 1.552], [9.099, 8.337, 6.735], [4.992, 2.857, 1.063], [0.795, 9.153, 8.722], [6.281, 3.001, 3.085], [1.598, 4.602, 7.447]], "Ge": [[3.378, 5.576, 3.436], [2.424, 0.461, 5.518]], "O": [[8.965, 6.952, 9.628], [8.252, 7.572, 3.416], [0.582, 1.501, 1.539], [9.581, 2.491, 2.825], [3.951, 2.168, 0.456], [5.961, 10.045, 8.624], [1.373, 9.635, 5.38], [9.7, 5.322, 3.967], [3.907, 5.287, 1.87], [3.737, 4.396, 4.712], [4.291, 6.885, 4.234], [8.996, 0.88, 6.913], [4.944, 10.315, 3.338], [6.345, 6.484, 0.493], [6.004, 7.311, 8.358], [1.249, 3.3, 4.083], [3.688, 8.426, 9.549], [1.363, 7.939, 8.471], [2.64, 10.367, 1.138], [9.514, 6.112, 1.208], [4.452, 5.627, 6.693], [5.72, 3.762, 0.402], [3.884, 0.821, 6.277], [4.169, 5.654, 9.562], [7.277, 6.099, 5.051], [6.873, 1.852, 3.615], [7.015, 8.643, 0.0], [0.316, 1.664, 9.381], [6.351, 8.284, 4.544], [0.8, 4.993, 6.368], [5.114, 2.67, 2.425], [8.982, 2.118, 0.585], [8.717, 4.672, 10.064], [9.795, 7.212, 6.809], [1.199, 1.217, 6.575], [6.856, 4.189, 3.231], [6.655, 1.318, 6.878], [0.071, 9.795, 7.824], [5.508, 8.256, 1.849], [3.002, 8.798, 3.379], [6.895, 4.805, 8.431], [1.673, 6.057, 3.616], [2.095, 7.19, 0.505], [8.454, 3.115, 5.269], [1.079, 9.683, 9.998], [6.287, 0.582, 1.038], [5.191, 3.441, 6.314], [4.224, 8.579, 6.712], [2.128, 3.427, 7.721], [8.118, 0.398, 9.336], [0.025, 8.195, 3.375], [2.676, 1.229, 9.38], [4.756, 2.161, 8.759], [1.778, 5.692, 8.274], [10.194, 0.791, 4.506], [8.134, 10.451, 3.282], [9.235, 9.197, 5.633], [8.111, 8.763, 7.643], [8.466, 3.054, 8.405], [2.333, 0.941, 3.779], [2.037, 7.223, 5.808]]}}, "structure_relaxed_by_dft": {"cubic_cell_side_angstrom": 10.59, "positions_angstrom": {"Al": [[8.628, 1.585, 4.019], [9.101, 9.116, 3.873], [7.559, 7.742, 9.076], [4.92, 8.468, 3.502], [1.552, 1.878, 8.15], [4.864, 8.726, 8.282], [0.89, 6.837, 7.115], [5.029, 5.341, 0.541], [5.415, 5.67, 8.256], [5.012, 1.877, 7.067], [0.713, 4.81, 4.556], [2.668, 6.733, 9.504], [8.074, 2.373, 6.786], [1.602, 8.13, 4.27], [6.728, 10.387, 10.232], [2.489, 8.831, 0.229], [9.715, 6.682, 2.808], [1.413, 0.754, 0.073], [8.069, 4.677, 4.426], [3.814, 7.159, 5.929], [9.174, 1.778, 9.498], [7.551, 10.537, 7.686], [0.722, 1.828, 3.445], [3.29, 10.449, 2.753], [10.421, 10.581, 6.202], [6.469, 0.348, 2.715]], "B": [[7.971, 4.268, 9.01], [6.262, 7.784, 0.863], [7.211, 7.273, 4.411], [9.039, 5.953, 10.551], [3.881, 1.881, 9.72], [4.47, 4.456, 5.857], [9.846, 2.077, 1.544], [9.113, 8.341, 6.742], [4.987, 2.857, 1.078], [0.788, 9.146, 8.717], [6.273, 3.014, 3.108], [1.618, 4.591, 7.436]], "Ge": [[3.377, 5.575, 3.428], [2.431, 0.442, 5.52]], "O": [[8.954, 6.954, 9.632], [8.249, 7.573, 3.438], [0.582, 1.496, 1.532], [9.578, 2.488, 2.822], [3.943, 2.163, 0.47], [5.969, 10.046, 8.626], [1.368, 9.625, 5.378], [9.695, 5.33, 3.982], [3.905, 5.279, 1.859], [3.741, 4.399, 4.707], [4.295, 6.888, 4.228], [8.998, 0.884, 6.904], [4.947, 10.322, 3.343], [6.34, 6.486, 0.503], [6.004, 7.322, 8.36], [1.253, 3.317, 4.036], [3.694, 8.435, 9.553], [1.37, 7.933, 8.464], [2.638, 10.357, 1.139], [9.484, 6.116, 1.227], [4.457, 5.639, 6.687], [5.715, 3.76, 0.407], [3.892, 0.808, 6.288], [4.178, 5.661, 9.55], [7.278, 6.103, 5.085], [6.88, 1.857, 3.619], [7.016, 8.652, 10.587], [0.315, 1.657, 9.372], [6.34, 8.291, 4.569], [0.813, 4.987, 6.355], [5.105, 2.679, 2.443], [8.98, 2.126, 0.572], [8.71, 4.673, 10.07], [9.806, 7.208, 6.815], [1.204, 1.203, 6.579], [6.845, 4.206, 3.259], [6.657, 1.317, 6.884], [0.052, 9.776, 7.815], [5.515, 8.269, 1.859], [3.004, 8.807, 3.388], [6.892, 4.797, 8.424], [1.669, 6.069, 3.613], [2.093, 7.184, 0.493], [8.459, 3.121, 5.271], [1.077, 9.683, 9.993], [6.286, 0.596, 1.039], [5.179, 3.436, 6.324], [4.213, 8.586, 6.718], [2.146, 3.414, 7.713], [8.123, 0.4, 9.335], [0.021, 8.195, 3.378], [2.675, 1.226, 9.387], [4.769, 2.138, 8.771], [1.798, 5.686, 8.261], [10.202, 0.796, 4.504], [8.133, 10.454, 3.285], [9.242, 9.198, 5.631], [8.114, 8.769, 7.642], [8.476, 3.056, 8.401], [2.33, 0.937, 3.779], [2.044, 7.22, 5.8]]}}, "run_times": ["melt and quench on the learned potential PET-MAD-S 1.6 (with VASP's single points, to correct its pressure), 6 runs (99 to 104 atoms): 3,633 to 6,654 s each on 4 vCPUs (AMD EPYC, Intel Xeon).", "r²SCAN+rVV10 relaxation in VASP, 6 runs (99 to 104 atoms): 381 to 623 s each on 16 vCPUs (AMD EPYC, Intel Xeon).", "r²SCAN response to a field in VASP, 4 runs (99 to 104 atoms): 570 to 905 s each on 16 vCPUs (AMD EPYC, Intel Xeon).", "r²SCAN+rVV10 force constants in VASP, 4 runs (99 to 104 atoms): 882 to 1,055 s each on 16 vCPUs (AMD EPYC).", "r²SCAN+rVV10 elastic constants in VASP, 5 runs (99 to 101 atoms): 952 to 1,770 s each on 16 vCPUs (AMD EPYC).", "HSE06 levels in VASP, 4 runs (99 to 104 atoms): 147 to 174 s each on 16 vCPUs (AMD EPYC).", "r²SCAN optical spectrum in VASP, 4 runs (99 to 104 atoms): 475 to 1,049 s each on 16 vCPUs (AMD EPYC).", "r²SCAN+rVV10 elastic constants in VASP, with no result: 1,218 s on 16 vCPUs (AMD EPYC)."]}